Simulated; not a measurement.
{"formula": "ZnS", "space_group": "P6_3mc", "property": "self-trapping of a carrier as a small polaron", "of": {"carrier": "electron"}, "method": {"name": "r²SCAN supercell at one k-point, searched from several distortions in PBEsol, with the carrier's self-interaction avoided by taking its energy from an orbital of the distorted, neutral cell and its forces from a run with a twentieth of it, and corrected for the cell's size", "program": "VASP 6.6.1, with our DFT code for the permittivities, and pydefect 0.10.1 for the correction", "known_error": "In 34 cases in oxides and halides, of which only three were free holes, it agreed with measurement on whether a carrier traps itself."}, "notes": ["A starting distortion around a single atom was calculated for Zn, and for no other element.", "The remaining notes are on the crystal's structure and ground state.", "The gap in r²SCAN is typically 20 to 30% too narrow, by our tests."], "caution": "Some of these results are doubtful; see the notes after them.", "structure": {"cell": {"a": 3.809, "c": 12.466}, "sites": [["Zn", "2a", 0, 0, 0], ["Zn", "2b", "1/3", "2/3", 0.2499], ["S", "2a", 0, 0, 0.1871], ["S", "2b", "1/3", "2/3", 0.4375]], "relaxed_in": "r²SCAN", "starting_structure": "a measured one from the Crystallography Open Database"}, "values": {"trapping_energy_eV": 0.0}, "ground_state": {"method": "r²SCAN", "program": "our DFT code", "energy_above_hull_meV_per_atom": 0, "magnetic_order": "none"}, "notes_on_the_results": {"notes": ["The supercell has 56 atoms, and its images lie 10.1 Å apart. In that cell, at one mean-value k-point, away from Γ, VASP relaxed three starting distortions with PBEsol, in which none bound the electron, and then the likeliest of them with r²SCAN. In r²SCAN, at that k-point, the undistorted cell's lowest empty orbital is 56% on S and 44% on Zn, counting only what lies within spheres about the atoms, which would miss much of it if it is s-like.", "No self-trapped electron was found. Held on a single Zn (one with 4 S neighbours), it costs 1.11 eV more than a free electron at the conduction-band bottom, and is on the verge of spreading out. So the trapping energy is given as 0. A large polaron, wider than the cell, isn't ruled out.", "Another form of this crystal is 1 meV per atom lower, so this one may be unstable to a distortion that this supercell can't hold."]}, "run_times": {"this_property": ["Our DFT code, r²SCAN single point (8 atoms, 72 k-points): 7 s on 4 vCPUs (AMD EPYC).", "Our DFT code, r²SCAN DFPT Γ-point phonons, permittivity and Born charges with their ground state (8 atoms, 147 k-points, further k-points of its own for the field's response): 23 s on 16 vCPUs (AMD EPYC).", "pydefect, finite-size charge corrections: 5 s on 4 vCPUs (AMD EPYC)."]}}